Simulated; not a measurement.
{"formula": "CaCu4Al", "space_group": "Cmmm", "property": "electron–phonon coupling and superconductivity", "method": {"name": "Harmonic phonons and their coupling to the electrons by linear response in r²SCAN, without spin–orbit coupling, and then the isotropic Eliashberg equations, with an assumed μ* of 0.13, the conventional value (arXiv:cond-mat/9604124), which we take at the phonons' root mean square energy", "program": "dft", "known_error": "In our tests on 39 superconductors it gave 0.3 to 5.5 times the measured transition temperature, and typically 1.3 times, on 20 its λ was typically 1.5 times the value inferred from experiment, and a few metals that hardly superconduct, or don't, got transitions of up to 12 K."}, "notes": ["The mesh of phonons stands for a supercell 12 Å wide. The electrons' smearing of 0.4 eV, with which the phonons were calculated, can hide a weak charge-density wave. For the sums over the Fermi surface, the phonons and their coupling were interpolated onto a much denser mesh.", "A transition temperature of zero means that none was found down to 0.1 K."], "caution": "Some of these results are doubtful; see the notes after them.", "structure": {"cell": {"a": 5.171, "b": 8.774, "c": 4.065}, "sites": [["Ca", "2a", 0, 0, 0], ["Cu", "4f", 0.25, 0.25, 0.5], ["Cu", "4i", 0, 0.3346, 0], ["Al", "2c", 0.5, 0, 0.5]], "relaxed_in": "r²SCAN", "starting_structure": "a guess, made by putting other elements into another crystal's structure, and relaxing or resizing it with learned potentials"}, "values": {"electron_phonon_coupling_lambda": 0.34, "lambda_by_the_element_that_moves": {"Ca": 0.05, "Cu": 0.24, "Al": 0.05}, "three_lowest_branches_share_of_lambda_percent": 28, "most_strongly_coupled_share_of_the_zone_that_gives_half_of_lambda_percent": 46, "superconducting_temperature_K": 0.0, "superconducting_temperature_at_other_mu_star_K": {"0.10": 0.25, "0.16": 0}, "superconducting_temperature_anisotropic_K": 0.0, "sommerfeld_coefficient_with_phonon_enhancement_mJ_per_K2_per_mol_of_formula_units": 8.7, "states_of_both_spins_at_fermi_level_per_eV_per_atom": 0.46, "plasma_energy_eV": 6.9, "root_mean_square_fermi_speed_1e6_m_per_s": 0.78, "coupling_weighted_logarithmic_mean_phonon_energy_meV": 16, "coupling_weighted_root_mean_square_phonon_energy_meV": 20, "lambda_times_mean_square_phonon_energy_meV2": 140, "phonon_energy_below_which_half_of_lambda_lies_meV": 16, "highest_phonon_energy_meV": 42}, "ground_state": {"method": "r²SCAN", "program": "dft", "energy_above_hull_meV_per_atom": 0, "magnetic_order": "none"}, "notes_on_the_results": {"notes": ["With an eighth of the points on the mesh for the Fermi surface, λ comes out within 1%. The full mesh's density of states is within 3% of the converged one. The phonons' own mesh wasn't refined. The phonons were calculated directly at none of the wavevectors that would double the primitive cell, so an instability there could be missed."]}, "run_times": {"this_property": ["r²SCAN single point, 2 runs (6 atoms): 7 s (90 k-points) and 21 s (1,000 k-points) on 4 vCPUs (Intel Xeon).", "r²SCAN relaxation (6 atoms, 420 k-points, 2 steps): 16 s on 4 vCPUs (Intel Xeon).", "r²SCAN DFPT electron–phonon coupling with its ground state, Boltzmann resistivity and Eliashberg equations (6 atoms, 9×9×9 k-mesh, 3×3×3 q-mesh, 20×20×20 fine k- and q-mesh): 8.0 min on 60 vCPUs (Intel Xeon).", "Together these used 8.0 vCPU-hours."]}}